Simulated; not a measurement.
{"formula": "RbPuTe2", "space_group": "R-3m", "property": "effective masses", "method": {"name": "r²SCAN+rVV10 without spin–orbit coupling or phonons, as the bare bands' conductivity masses, averaged over each edge's carriers at 300 K", "program": "The DFT code and BoltzTraP2 26.3.1", "known_error": "We have no test on magnets or on bands as narrow as its electrons', whose masses depend strongly on the functional, and whose real carriers often hop as small polarons."}, "notes": ["A carrier's mass is the harmonic mean over directions.", "The distance to the next band is the least at one k-point, among the states within 0.1 eV of the edge.", "The masses are averaged over magnetic domains.", "A density-of-states mass is that of one band with both spins which would hold as many carriers.", "The moments are held in their order, which a real crystal may have lost at 300 K. Another order, even of nearly the same energy, can halve or double a heavy mass.", "Values are capped at 50 mₑ. A heavier mass is only rough, and the interpolation's noise can make it far too light.", "In reality an actinide's 5f bands are much changed by spin–orbit coupling and by correlation, which are left out, so the figures for any edge that is made of them are only a rough guide.", "Coordinates of k are in the reciprocal axes of the conventional cell.", "The remaining notes are on the crystal's structure and ground state.", "A partly filled 5f shell has several states in r²SCAN, and a calculation can end in one that is up to 0.1 eV per atom above the lowest, with another gap and another ranking of the magnetic orders.", "r²SCAN+rVV10 can choose the wrong magnetic order, or give one to a crystal that really has none."], "caution": "Some of these results are doubtful; see the notes after them.", "structure": {"cell": {"a": 4.621, "c": 25.049}, "sites": [["Rb", "3a", 0, 0, 0], ["Pu", "3b", 0, 0, 0.5], ["Te", "6c", 0, 0, 0.2345]], "relaxed_in": "r²SCAN+rVV10", "starting_structure": "a calculated one from the Alexandria database"}, "values": {"electron_mass_mₑ": 9.6, "electron_masses_by_direction_mₑ": {"in the ab plane": 6.5, "along c": "over 50"}, "electron_density_of_states_mass_mₑ": 14, "effective_density_of_conduction_states_at_300_K_per_cm3": 1.3e+21, "conduction_bottom_at": "near k = (0.26, 0.26, 1.46)", "distance_to_the_next_conduction_band_of_its_spin_eV": 0.01, "distance_to_the_conduction_bottom_of_the_other_spin_eV": 1.21, "hole_mass_mₑ": 0.36, "hole_masses_by_direction_mₑ": {"in the ab plane": 0.25, "along c": 2.5}, "hole_density_of_states_mass_mₑ": 0.33, "effective_density_of_valence_states_at_300_K_per_cm3": 4.8e+18, "valence_top_at": "Γ", "distance_to_the_next_valence_band_of_its_spin_eV": 0.69, "distance_to_the_valence_top_of_the_other_spin_eV": 1.09}, "ground_state": {"method": "r²SCAN+rVV10", "program": "dft", "energy_above_hull_meV_per_atom": 0, "magnetic_order": "ferromagnetic", "kind_of_order_is_decided_in_this_method": false}, "notes_on_the_results": {"notes": ["Electrons, whose edge lies at a point near k = (0.26, 0.26, 1.46): 6.55 mₑ in the ab plane and 130 along c, with a harmonic mean of 9.59. Their density-of-states mass, that of one band with both spins which would hold as many carriers as all their valleys do, is 13.9 mₑ. At the edge's own wavevector, the next band of its spin lies 0.11 eV higher. Among the states within 0.1 eV of the edge, that vertical distance falls to about 0.01 eV. The other spin's edge lies about 1.21 eV higher.", "HSE06 puts the conduction bottom at zone-boundary point k = (0, 0.5, 1), so the electrons' masses may differ from these.", "The gap of these bands, 0.11 eV, is well under HSE06's, 1.38, so a light band's mass is probably too light.", "The remaining notes are on the crystal's structure and ground state.", "The ground state's moments on plutonium are the spins alone, without the orbital moments that spin–orbit coupling brings. The real moments on plutonium, and their order, may be quite different, or they may vanish.", "The magnetic order is undecided, since the lowest states are too close to rank with confidence.", "A distortion to a lower symmetry strains the crystal by up to 1.1%, which is averaged out in the structure that is given.", "In r²SCAN+rVV10, a gap as narrow as this crystal's is often half the real one, or less."]}, "run_times": {"this_property": ["r²SCAN+rVV10 single point with band energies, 5 runs (4 atoms, 256 k-points, spin-polarised): from 42 s (bands at 95 k-points) to 54 s (bands at 304 k-points) on 16 vCPUs (AMD EPYC), summing to 3.9 min.", "r²SCAN+rVV10 single point with band energies (4 atoms, 256 k-points, bands at 1 k-point, spin-polarised): 2.1 min on 4 vCPUs (Intel Xeon).", "BoltzTraP2, band interpolation and Boltzmann transport (4 atoms, 3 bands, 621 irreducible k-points): 9 s on 4 vCPUs (Intel Xeon).", "Together these used 71 vCPU-minutes."]}}